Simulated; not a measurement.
{"formula": "Ba4BiSbO8", "space_group": "Cmmm", "property": "vacancy", "of": {"defect": "Bi vacancy", "charge": 0}, "method": {"name": "r²SCAN supercell, relaxed in a fixed cell", "program": "dft", "known_error": "In 25 pure metals the vacancy's energy was 0.3 eV from the measured one on average and up to 1.1 eV off, and five vacancies other than O's in compounds with a gap were 0.2 to 1.1 eV too low; no alloy or metallic compound was checked, and of magnetic compounds only two oxides, whose O vacancies were 0.3 and 0.9 eV too high."}, "notes": ["Only the neutral defect was calculated, though in a crystal with a gap a charged one may cost less.", "The values leave out spin–orbit coupling.", "The remaining notes are on the crystal's structure and ground state.", "With spin–orbit coupling a gap in r²SCAN is usually too narrow, so it needn't be nearer the real one than the gap without."], "values": {"formation_energy_with_its_atom_put_in_its_element_eV": null, "element_as": null, "change_of_net_moment_muB": null}, "structure": {"cell": {"a": 6.031, "b": 13.495, "c": 6.089}, "sites": [["Ba", "4i", 0, 0.355, 0], ["Ba", "4j", 0, 0.1482, 0.5], ["Bi", "2a", 0, 0, 0], ["Sb", "2c", 0.5, 0, 0.5], ["O", "4i", 0, 0.1721, 0], ["O", "4j", 0, 0.3488, 0.5], ["O", "8o", 0.2647, 0, 0.2723]], "relaxed_in": "r²SCAN", "starting_structure": "a guess, made by putting other elements into another crystal's structure, and relaxing or resizing it with learned potentials"}, "ground_state": {"method": "r²SCAN", "program": "dft", "energy_above_hull_meV_per_atom": 5, "magnetic_order": "none"}, "notes_on_the_results": {"notes": ["Its energy isn't settled. The crystal itself has a lower form, into which the defect lets it relax. With the atom put back, the supercell of 84 atoms relaxes to 3 meV per atom under the crystal, or 0.27 eV in all. There O has moved furthest, by 0.30 Å, and to within 0.1 Å the space group is C2/m. In a supercell of 84 atoms that repeats every 12.2 Å, the calculation gave 2.26 eV for the vacancy, against rhombohedral Bi (space group R-3m). That is after 0.27 eV was taken off, by an estimate, for electrons or holes that crowd the bands. The vacancy is set against the supercell relaxed without it, which lies 0.27 eV under the undistorted crystal. A lone vacancy's energy in this crystal may be very different, so nothing here counts as a value. A learned potential (PET-OMat) gave DFT its first guess. Five further starting structures for DFT had a new bond between two of the vacancy's anions, or one anion moved into the empty site. One of the second kind gave the lowest form. Its lead over the other forms may include the crystal's own gain.", "The remaining notes are on the crystal's structure and ground state.", "Without spin–orbit coupling, a wide gap in r²SCAN of an oxide of Bi is typically within about 10% of the measured edge of absorption."]}, "run_times": {"this_property": ["The learned potential PET-OMat, relaxations of a supercell with a vacancy (83 atoms, 1 defect position): 86 s on 16 vCPUs (AMD EPYC).", "r²SCAN relaxation in a fixed cell, 8 runs (4 k-points): from 22 s (83 atoms, 8 steps) to 89 s (83 atoms, 16 steps) on 16 vCPUs (AMD EPYC), summing to 7.1 min.", "r²SCAN single point, 17 runs: from 20 s (83 atoms, 16 k-points) to 2.2 min (83 atoms, 4 k-points, spin-polarised) on 16 vCPUs, summing to 13 min.", "r²SCAN single point, 3 runs: from 8 s (14 atoms, 24 k-points) to 36 s (83 atoms, 4 k-points) on 4 vCPUs (AMD EPYC), summing to 56 s.", "Together these used 5.8 vCPU-hours.", "Its runs, timed or not, include those on the perfect crystal, but not any shared ones behind its element's energy."]}}